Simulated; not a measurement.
{"formula": "CaOs2O6", "space_group": "P-31m", "property": "refractive index and optical absorption", "method": {"name": "r²SCAN by independent particles, moved to HSE06's gap, without excitons, local fields, phonons or spin–orbit coupling", "program": "dft", "known_error": "We have no test on magnets, and in our tests on 54 other crystals with direct gaps over 1.2 eV, it missed the refractive index measured below the gap by 3% on average."}, "notes": ["Spin–orbit coupling, which is left out, may change the gap and this spectrum.", "The onsets share the error of HSE06's gap. In our one test on a magnet of a 4d or 5d metal HSE06's gap was about 2 eV wider than the measured one, and in 44 magnetic insulators of 3d metals it missed by 0.7 eV on average.", "The remaining notes are on the crystal's structure and ground state.", "With spin–orbit coupling a gap in r²SCAN is usually too narrow, so it needn't be nearer the real one than the gap without.", "The magnetic orders were compared without spin–orbit coupling, which is strong on Os, and can change which is lowest.", "r²SCAN can choose the wrong magnetic order, or give one to a crystal that really has none."], "caution": "Some of these results are doubtful; see the notes after them.", "values": {"refractive_index_at_long_wavelengths": 2.46, "electronic_permittivity": 6.03, "refractive_index_at_589_nm": 2.8, "refractive_index_at_589_nm_by_polarisation": {"across c": 3.02, "along c": 2.28}, "birefringence_at_long_wavelengths": 0.491, "birefringence_at_589_nm": 0.741, "abbe_number": null, "onset_of_direct_absorption_at_1_per_μm_eV": 2.7, "onset_above_band_gap_eV": 0.27, "onset_of_direct_absorption_at_10_per_μm_eV": 2.75, "direct_absorption_at_589_nm_per_μm": 0, "efficiency_of_an_ideal_solar_cell_0.5_μm_thick_by_direct_absorption_percent": 8.1}, "structure": {"cell": {"a": 5.237, "c": 4.88}, "sites": [["Ca", "1a", 0, 0, 0], ["Os", "2d", "1/3", "2/3", 0.5], ["O", "6k", 0.3692, 0, 0.2872]], "relaxed_in": "r²SCAN", "starting_structure": "a calculated one from the Open Quantum Materials Database"}, "ground_state": {"method": "r²SCAN", "program": "dft", "energy_above_hull_meV_per_atom": 6, "magnetic_order": "antiferromagnetic"}, "notes_on_the_results": {"notes": ["Every transition is moved up by 1.29 eV, which makes the least direct gap 2.57 eV, as in HSE06. The band gap in HSE06 is 2.43 eV, and without phonons nothing is absorbed between the two.", "The transition across r²SCAN's least direct gap is forbidden or nearly so: its Kane energy 2|p|²/m is under 0.01 eV. The first transition at that point whose mean Kane energy is 1 eV or more lies 2.16 eV higher.", "The polarisations' onsets lie close together: their spread, from where one reaches 1 per μm to where all do, is 0.01 eV.", "Up to 10 eV, the mean ε₂, smoothed by 0.1 eV, has 5 peaks, of which the lowest in energy and the most prominent are 16 at 3.1 eV, 6.0 at 5.6 eV, 5.7 at 8.6 eV and 8.1 at 9.4 eV.", "The mean index rises by 0.5772 from 656 to 486 nm, for an Abbe number of 3.1, which doesn't count, since the crystal absorbs at or near those wavelengths.", "Sunlight (AM1.5G) offers 7.0 mA/cm² above the band gap of 2.43 eV, of which a film 500 nm thick on a mirror, with no reflection at its front, absorbs 4.2 by direct transitions. With only the radiative loss of a perfect absorber with that gap, a film's efficiency would be 8.1%. That is as uncertain as the absorption near the edge.", "The shift exceeds the gap that it corrects, so the strength of the absorption near the edge is uncertain. Where that absorption is strong, the index is uncertain too, even at long wavelengths. In a magnet one shift for all transitions is crude, and those within an ion's own shell, which colour many such crystals, are missing. If p, d or f levels of Os form a band edge, spin–orbit coupling mixes them, which can brighten a weak or forbidden transition, though not one that parity forbids.", "The remaining notes are on the crystal's structure and ground state.", "Without a U, the gap in r²SCAN of a compound with moments on an open d shell can be several times too narrow."]}, "run_times": {"this_property": ["HSE06 single point with band energies (18 atoms, 48 k-points, bands at 4 k-points, spin-polarised): 49 s on 16 vCPUs (AMD EPYC).", "r²SCAN single point with independent-particle optics (18 atoms, 196 k-points, 160 bands, k·p interpolation between the k-points, spin-polarised): 44 s on 16 vCPUs (AMD EPYC).", "r²SCAN single point with independent-particle optics (18 atoms, 196 k-points, 1 k-point for the optics, 54 empty bands, spin-polarised): 15 s on 16 vCPUs (AMD EPYC).", "Together these used 29 vCPU-minutes."]}}